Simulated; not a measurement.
{"material": "amorphous La₇₃Y₁₈Al₉ oxide", "nominal_atomic_percent": {"Al": 3.6, "La": 29.2, "O": 60.0, "Y": 7.2}, "how_its_cells_were_made": "The learned potential PET-MAD-S 1.6 cooled 6 melts of about 100 atoms (starting temperature 3500 to 4100 K) at 77 to 90 K/ps, with its pressure corrected to DFT's, to 45% of their starting temperature, and then to 300 K in a few ps. VASP, in r²SCAN+rVV10 without spin, then relaxed each glass's atoms and volume at 0 K. Springs kept the hot anions from pairing. So fast a quench leaves more disorder than a real glass has, and the composition may really crystallise or unmix.", "cell": "Number 5 of 6. One cell's values scatter about the glass's.", "atoms_in_the_cell": {"Al": 4, "La": 29, "O": 60, "Y": 7}, "structure": {"method": "A learned potential's quench, last relaxed in r²SCAN+rVV10 by our DFT code.", "cubic_cell_side_angstrom": 11.706, "positions_angstrom": {"Al": [[5.98, 3.22, 11.64], [0.07, 9.53, 8.11], [0.04, 4.43, 10.44], [11.01, 8.26, 4.57]], "La": [[6.24, 2.29, 3.35], [8.37, 7.03, 3.6], [4.09, 6.07, 4.91], [1.94, 9.8, 11.43], [4.51, 3.69, 8.58], [3.42, 6.51, 11.23], [11.37, 7.43, 10.69], [5.46, 8.39, 1.83], [8.4, 10.13, 8.18], [8.96, 3.94, 1.4], [7.1, 4.55, 6.02], [2.55, 1.94, 11.47], [8.28, 11.02, 3.78], [0.81, 2.15, 2.74], [3.75, 11.31, 3.2], [5.41, 10.95, 10.8], [6.08, 0.82, 6.7], [3.82, 4.11, 2.18], [9.6, 2.7, 4.63], [5.91, 9.15, 5.51], [2.6, 2.63, 5.63], [2.06, 6.69, 8.03], [11.4, 10.47, 2.36], [2.99, 11.35, 7.99], [5.67, 7.19, 8.3], [10.91, 0.61, 10.24], [0.11, 5.28, 5.22], [8.56, 3.35, 9.16], [0.72, 5.74, 1.85]], "O": [[9.36, 10.99, 1.63], [4.01, 10.72, 5.92], [1.23, 1.09, 7.34], [0.55, 9.53, 4.5], [3.98, 1.77, 7.32], [11.28, 6.87, 3.45], [1.83, 0.61, 4.3], [2.74, 8.37, 9.83], [10.06, 1.71, 8.39], [10.55, 0.45, 4.09], [11.48, 7.79, 8.36], [10.54, 10.41, 7.24], [6.2, 1.48, 11.39], [10.8, 5.17, 0.11], [10.28, 7.24, 5.8], [9.54, 4.52, 6.53], [6.6, 2.83, 7.98], [1.47, 9.82, 7.1], [7.44, 2.22, 5.35], [4.11, 8.8, 3.83], [1.78, 4.34, 7.12], [4.34, 3.65, 11.12], [0.38, 10.29, 9.66], [10.88, 3.8, 2.84], [7.33, 4.21, 11.05], [4.09, 7.86, 6.7], [5.83, 0.08, 3.94], [8.86, 11.05, 10.46], [11.03, 9.19, 0.47], [8.23, 4.57, 3.69], [7.02, 9.01, 3.47], [8.34, 1.81, 2.43], [6.87, 10.29, 0.7], [1.56, 7.55, 0.62], [5.06, 5.16, 6.88], [7.6, 5.65, 8.64], [4.1, 6.35, 1.94], [4.68, 3.7, 4.48], [3.55, 1.69, 2.07], [3.2, 0.0, 10.33], [3.93, 5.85, 9.12], [7.61, 10.83, 6.07], [0.1, 2.74, 5.49], [9.42, 2.22, 11.35], [7.68, 8.13, 7.35], [6.13, 3.72, 1.59], [0.64, 2.77, 10.08], [8.02, 7.21, 1.21], [1.95, 4.4, 3.83], [9.05, 7.86, 10.14], [6.38, 6.67, 4.88], [1.7, 3.71, 1.08], [5.98, 10.83, 8.52], [5.71, 7.5, 10.82], [10.64, 4.75, 9.06], [1.3, 5.65, 10.22], [9.75, 9.12, 3.7], [0.85, 0.47, 0.87], [1.79, 6.9, 5.59], [3.95, 10.06, 1.03]], "Y": [[9.46, 6.62, 7.77], [0.16, 11.59, 5.78], [8.82, 9.29, 0.28], [2.54, 8.98, 5.4], [0.03, 2.97, 7.78], [8.13, 0.69, 0.49], [7.55, 6.41, 10.9]]}}, "density": {"method": "The volume that VASP's r²SCAN+rVV10 gave after the learned potential's quench.", "known_error": "It was 4% from the measured density (root mean square) in 45 oxide glasses and dense films.", "g_per_cm3": 5.92}, "thermal_conductivity": {"method": "Calculated by the harmonic theory of Allen and Feldman, in r²SCAN+rVV10 without spin, by our plane-wave PAW DFT code. That relaxed the cell's atoms again at its volume, to 0.003 eV/Å, and found its force constants by perturbation theory, at 500 eV and Γ. They were interpolated to 4×4×4 wavevectors, with the long-ranged forces of the Born charges. A mode's diffusivity sums its couplings to the others by the heat flux, and we gave that sum's delta function a Gaussian's standard deviation of 0.82 meV, which is four spacings of the lower half of the modes. The modes have Bose–Einstein statistics, and the structure is frozen at every temperature. Anharmonicity, the long free paths of sound waves, any electrons' heat and a film's interfaces are left out.", "known_error": "It usually reads low, and it failed its check on films. For about 55 bulk oxide glasses at room temperature, it gave a median 0.8 of the measured value, and 0.65 to 1.1 for eight in ten. About a quarter of those were measured as diffusivities, which we multiplied by our own heat capacities. For 19 oxide and nitride films the median was 0.8 too, but that range was 0.5 to 1.6, and it predicted the changes between one laboratory's films no better than assuming none. In–Zn and In–Ga–Zn oxides read 0.45 to 0.75, and no oxide of Hf or Zr could be checked. Other temperatures are nearly unchecked, and the cold values can be much lower still, as Si₃N₄'s was at 100 K.", "cautions": ["Some of these results are doubtful; see the notes after them."], "at_300_k_w_per_m_k": 0.798, "along_x_y_and_z_at_300_k_w_per_m_k": [0.802, 0.781, 0.809], "by_temperature_w_per_m_k": {"100 K": 0.47, "150 K": 0.613, "200 K": 0.703, "250 K": 0.76, "300 K": 0.798, "400 K": 0.841, "500 K": 0.863, "600 K": 0.876}, "notes_on_the_results": {"cautions": ["In this cell, some interpolated modes away from Γ are imaginary, and are left out."]}}, "dielectric_response": {"method": "Perturbation theory in r²SCAN+rVV10 by our DFT code, on a shifted 2×2×2 mesh, with the ions' part from the harmonic modes at Γ. One soft mode can dominate that part in a cell.", "known_error": "These weren't themselves checked against measurements. In 356 oxide cells both constants were a median 2% above those of a method in VASP, whose static constant erred by about 25% against measured oxides. That one was 1.6 to 1.8 times too high for five of nine films with much La or Zr, and only 0.4 to 0.6 of the four highest measured constants, those of Nb₂O₅, SrTa₂O₆, LaLuO₃ and a bismuth borate.", "electronic_dielectric_constant": 4.2, "static_dielectric_constant": 27.5, "mean_born_charges_e": {"Al": 2.73, "La": 4.04, "O": -2.57, "Y": 3.72}}, "run_times": ["r²SCAN+rVV10 relaxation, perturbation theory with a field and Allen–Feldman sums in our DFT code (100 atoms): 663 s on 16 vCPUs (AMD EPYC)."]}